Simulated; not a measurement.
{"formula": "LaAsO4", "space_group": "P2_1/c", "property": "relaxed structure and formation energy", "method": {"name": "r²SCAN", "program": "dft", "known_error": "On oxides and halides in our tests, it missed measured formation enthalpies by 0.07 eV per atom and volumes by 1% on average. Its competing phases and elements may have used any of our builds. Put on one zero, their energies agreed within 0.13 meV per atom in nine of ten, but about one magnetic run in fifty ended in another state."}, "notes": ["A learned potential took the relaxation's first steps, and DFT finished it. No distortion of lower symmetry was looked for, except any that an order of spins or orbitals brings, so the crystal may be unstable against one.", "The hull is built from a list of measured and predicted phases of these elements, in the same method. Most of those were relaxed by a learned potential and then loosely by DFT, which in a few left the potential's cell as it was.", "A label such as O1 counts that element's sites, in the structure's order.", "The formation energy is relative to double hcp La, black As (not its usual form) and O₂ molecules.", "The gap in r²SCAN is typically 20 to 30% too narrow, by our tests."], "structure": {"cell": {"a": 6.777, "b": 7.234, "c": 8.448, "beta": 126.32}, "sites": [["La", "4e", 0.1829, 0.1544, 0.2823], ["As", "4e", 0.3094, 0.6632, 0.1958], ["O", "4e", 0.1067, 0.6597, 0.6103], ["O", "4e", 0.1791, 0.0019, 0.7471], ["O", "4e", 0.3416, 0.6086, 0.0174], ["O", "4e", 0.3986, 0.2142, 0.1195]], "relaxed_in": "r²SCAN", "before_relaxation": {"source": "a calculated one from the Materials Project", "space_group": "P2_1/c", "cell": {"a": 6.787, "b": 7.229, "c": 8.441, "beta": 126.34}, "sites": [["La", "4e", 0.1833, 0.1537, 0.282], ["As", "4e", 0.3091, 0.6629, 0.1957], ["O", "4e", 0.1059, 0.659, 0.6093], ["O", "4e", 0.1769, 0.0031, 0.746], ["O", "4e", 0.3424, 0.6085, 0.0167], ["O", "4e", 0.3977, 0.2139, 0.1184]]}}, "values": {"formation_energy_eV_per_atom": -2.608, "energy_above_hull_meV_per_atom": 0, "cohesive_energy_eV_per_atom": 5.64, "band_gap_eV": 5.14, "gap_is_direct": false, "least_direct_gap_eV": 5.26, "density_g_per_cm3": 5.53, "volume_Å3_per_atom": 13.9, "magnetic_order": "none", "dimensions_of_bonding": 3, "is_polar": false, "nearest_neighbours_Å": {"As–O": 1.68, "La–O": 2.49}, "neighbours": {"La": "9 O at 2.49 to 2.93 Å [1 more O at 3.36 Å]", "As": "4 O (1 at 1.68, 2 at 1.69 and 1 at 1.70 Å) [AsO₄ tetrahedron, angles 100 to 116°]", "O1": "1 As at 1.70 Å and 3 La (1 at 2.58, 1 at 2.67 and 1 at 2.93 Å)", "O2": "1 As at 1.69 Å and 2 La at 2.50 and 2.58 Å", "O3": "1 As at 1.69 Å and 2 La at 2.49 and 2.63 Å", "O4": "1 As at 1.68 Å and 2 La at 2.49 and 2.57 Å"}, "lowest_mixture_of_other_formulas": [{"formula": "LaAs3O9", "space_group": "C222_1", "share_of_atoms": 0.542, "formation_energy_eV_per_atom": -1.824, "structure_is_by_analogy": true}, {"formula": "La3O3(AsO4)", "space_group": "C2/m", "share_of_atoms": 0.458, "formation_energy_eV_per_atom": -3.129, "structure_is_by_analogy": true}], "energy_above_that_mixture_meV_per_atom": -186}, "measured": ["Measured: formation enthalpy -1556.9 kJ/mol, or -2.6894 eV/atom (298 K).", "Measured: formation enthalpy -1556.9 kJ/mol (298 K)."], "notes_on_the_results": {"notes": ["Through its 9 O, La shares edges with 6 La and 2 As, and corners with 5 As. Through its 4 O, As shares edges with 2 La, and corners with 5 La.", "Another structure of this formula, one from the Materials Project in space group I4_1/a, lies 8 meV per atom above the crystal.", "The relaxed crystal is itself among the listed phases, one from the Materials Project, and the Materials Project or the COD lists a sample in its space group.", "No moments survive from a start with parallel spins.", "The band gap is indirect, from the zone-boundary point k = (0.5, 0, 0) to Γ. The least direct gap lies at Γ. Here k is in the reciprocal axes of the conventional cell."]}, "run_times": {"relaxation_and_ground_state": ["r²SCAN single point, 2 runs (24 atoms): 7 s (126 k-points) and 8 s (36 k-points, spin-polarised) on 16 vCPUs (AMD EPYC).", "r²SCAN relaxation (24 atoms, 36 k-points, 5 steps): 9 s on 16 vCPUs (AMD EPYC).", "r²SCAN single point with band energies, 2 runs (24 atoms, 36 k-points): 8 s (bands at 21 k-points) and 15 s (bands at 89 k-points) on 16 vCPUs (AMD EPYC).", "Together these used 13 vCPU-minutes."]}}